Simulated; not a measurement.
{"formula": "FeGe2", "space_group": "C2/m", "property": "relaxed structure and formation energy", "method": {"name": "r²SCAN", "program": "dft", "known_error": "On magnetic metals in our tests, it missed measured formation enthalpies by 0.08 eV per atom and volumes by 2% on average. Its competing phases and elements may have used one too. Put on one zero, their energies agreed within 0.13 meV per atom in nine of ten, but about one magnetic run in fifty ended in another state."}, "notes": ["A learned potential took the relaxation's first steps, and DFT finished it. No distortion of lower symmetry was looked for, except any that an order of spins or orbitals brings, so the crystal may be unstable against one.", "The hull is built from a list of measured and predicted phases of these elements, in the same method. Most of those were relaxed by a learned potential and then loosely by DFT, which in a few left the potential's cell as it was.", "In our tests the cohesive energies of 22 transition metals missed by 0.4 eV per atom on average, and a compound carries its elements' errors in proportion.", "The states at the Fermi level are averaged over about 0.1 eV.", "A label such as Ge1 counts that element's sites, in the structure's order.", "The formation energy is relative to ferromagnetic bcc Fe and diamond Ge.", "r²SCAN puts the magnetic metals Cr, Fe and Co too low in energy beside many of their compounds, so one that has been made can seem unstable, most of all where that element is among its competing phases. In our tests, the formation energies of CoSb, Co₂P, Zr₂Co, HfCo₂, FeGe, FeSi and Cr₃Si lay about 0.1 to 0.2 eV per atom above measured ones, but those of Pt's alloys with Cr or Fe (CrPt₃, FePt, FePt₃ and Fe₃Pt) lay about as far below.", "r²SCAN can give a metal moments that are too large, or that the real one lacks, and can choose the wrong order."], "values": {"formation_energy_eV_per_atom": 0.133, "energy_above_hull_meV_per_atom": 166, "cohesive_energy_eV_per_atom": 4.01, "band_gap_eV": 0.0, "states_at_fermi_level_per_eV_per_atom": 0.26, "unenhanced_sommerfeld_coefficient_mJ_per_K2_per_mol_of_atoms": 0.62, "density_g_per_cm3": 7.57, "volume_Å3_per_atom": 14.7, "magnetic_order": "antiferromagnetic", "kind_of_order_is_decided_in_this_method": true, "net_moment_μB_per_formula_unit": 0.0, "dimensions_of_bonding": 3, "is_polar": false, "nearest_neighbours_Å": {"Fe–Ge": 2.41}, "neighbours": {"Fe": "8 Ge at 2.41 to 2.57 Å and 1 Fe at 2.65 Å", "Ge1": "3 Fe (2 at 2.41 and 1 at 2.57 Å) and 3 Ge (1 at 2.45 and 2 at 2.62 Å)", "Ge2": "5 Fe (2 at 2.52, 1 at 2.53 and 2 at 2.54 Å) and 3 Ge (1 at 2.79 and 2 at 2.82 Å)"}, "lowest_mixture_of_other_formulas": [{"formula": "Ge", "share_of_atoms": 0.556}, {"formula": "Fe3Ge", "space_group": "Pm-3m", "share_of_atoms": 0.444, "formation_energy_eV_per_atom": -0.075, "structure_is_from": "the Materials Project"}], "energy_above_that_mixture_meV_per_atom": 166}, "measured": ["Measured on FeGe2 (I4/mcm): band gap 0 eV (metallic, no gap).", "Measured on FeGe2 (tetragonal, I4/mcm): density 7.7 g/cm³."], "structure": {"cell": {"a": 8.659, "b": 3.275, "c": 7.21, "beta": 120.39}, "sites": [["Fe", "4i", 0.1509, 0, 0.1883], ["Ge", "4i", 0.1581, 0, 0.5495], ["Ge", "4i", 0.4034, 0, 0.1071]], "relaxed_in": "r²SCAN", "before_relaxation": {"source": "a calculated one from the Alexandria database", "space_group": "C2/m", "cell": {"a": 8.764, "b": 3.117, "c": 7.264, "beta": 119.08}, "sites": [["Fe", "4i", 0.15, 0, 0.1918], ["Ge", "4i", 0.1552, 0, 0.5512], ["Ge", "4i", 0.4008, 0, 0.1093]]}}, "notes_on_the_results": {"notes": ["Another structure of this formula, one from the Materials Project in space group I4/mcm, lies 37 meV per atom below the crystal. That structure has a formation energy of 0.096 eV per atom and 14.3 Å³ per atom, and is listed with 6 atoms in its primitive cell. On its own mesh of k-points, that structure's gap is zero in r²SCAN. The Materials Project or the COD lists a sample in that space group.", "The relaxed crystal is itself among the listed phases, one built by analogy with a form of OsGe₂.", "Its electrons could fill whole bands, but these overlap the next by at least 0.98 eV."]}, "run_times": {"relaxation_and_ground_state": ["The learned potential PET-OMat, first guess at the structure, which DFT may not use (6 atoms): 11 s on 4 vCPUs (AMD EPYC).", "r²SCAN single point, 8 runs (6 atoms): from 12 s (108 k-points, spin-polarised) to 26 s (480 k-points, spin-polarised, light settings) on 4 vCPUs (AMD EPYC), summing to 2.8 min.", "r²SCAN single point, 17 runs (spin-polarised): from 7 s (12 atoms, 270 k-points, light settings) to 23 s (12 atoms, 528 k-points) on 16 vCPUs (AMD EPYC), summing to 3.7 min.", "r²SCAN relaxation, 6 runs (spin-polarised): from 17 s (6 atoms, 480 k-points, 7 steps) to 30 s (12 atoms, 528 k-points, 5 steps) on 16 vCPUs (AMD EPYC), summing to 2.2 min.", "r²SCAN single point with band energies (12 atoms, 528 k-points, bands at 338 k-points, spin-polarised): 40 s on 16 vCPUs (AMD EPYC).", "Together these used 2.0 vCPU-hours."]}}